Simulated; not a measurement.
{"material": "amorphous SiO₂/largely crystalline HfO₂ with an oxide layer of 75% Po and 25% Ra", "family": "dipole layers between amorphous silica and largely crystalline hafnia", "design": {"dopant": "Ra", "codopant": "Po", "share": 75}, "added_cations_1e14_per_cm2": {"Po": 5.44, "Ra": 1.81}, "method": "Learned potentials made this structure. NEP89 quenched the two films, and PET-MAD relaxed them, and then, with every mass set to 25 u, melted the middle of the stack at 5000 K, held it at 3200 K for 4.5 ps, cooled it to 1400 K in 9 ps and then to 100 K, and relaxed it. r²SCAN at 500 eV (PAW, Γ point, dipole correction) then relaxed it for up to 12 steps, towards 0.12 eV/Å. Atoms tagged 0 stayed where the potentials put them, and those tagged 2 moved as one body. The undoped stacks' and crystalline oxides' values were calculated beforehand in the DFT code, with the same PAW files. A threshold shift is the vacuum step of a blank, which is the same stack with a layer of HfO₂, less this stack's.", "check_against_measurements": "This method missed its check: for six elements, differences between mean shifts were 0.32 V off, where 0.25 was allowed and predicting no change gives 0.44. That supports a large change's direction, and not its size. The other quantities are unchecked. No measured shift was compared for Po. No measured shift was compared for Ra.", "limits": "There is no silicon channel, gate metal or fixed charge, and the layer was put at the interface by hand. The potentials have no explicit long-range electrostatics. PET-MAD's energies favour large dipoles more than r²SCAN's do, so it probably exaggerates differences between layers. The slab's free faces can set its gap. The melt's height is fixed by an assumed volume for each oxide, which the added thickness mostly repeats.", "note": "This is one small glass. Its step scatters from glass to glass by 0.6 to 1.2 V, depending on the layer, so only the mean of many is a prediction. A state's shares are as the DFT code divides it among the atoms, and another division would give other shares.", "zero_of_the_shifts": "The blank only adds HfO₂ to HfO₂, which should shift nothing, yet its vacuum step lies 0.26 ± 0.05 V from that of the stack with no layer, for an unknown cause. So the zero of these shifts is unsure by about that much, and those from the blank were mostly more negative than the measured ones.", "threshold_shift_of_all_cells_V": {"mean": -1.266, "standard_error": 0.074, "cells": 126, "mean_from_the_stack_with_no_layer": -0.997}, "r2SCAN": {"vacuum_step_hafnia_less_silica_eV": 1.249, "slab_gap_eV": 2.001, "highest_filled_state_shares": {"Si": 0.0, "O": 0.95, "Hf": 0.05, "Po": 0.0, "Ra": 0.0}, "lowest_empty_state_shares": {"Si": 0.03, "O": 0.49, "Hf": 0.0, "Po": 0.48, "Ra": 0.0}, "threshold_shift_V": -3.224, "largest_force_left_eV_per_angstrom": 0.567, "dopants": {"Po": {"effective_coordination_number": 3.43, "oxygen_bond_angstrom": 2.046, "share_of_its_oxygens_on_Si": 0.53, "share_of_its_oxygens_on_Hf": 0.32}, "Ra": {"effective_coordination_number": 5.48, "oxygen_bond_angstrom": 2.733, "share_of_its_oxygens_on_Si": 0.0, "share_of_its_oxygens_on_Hf": 0.82}}, "Si_O_Si_bridges": 42, "oxygens_on_one_Si": 13, "O_O_bonds": 0}, "structure_from_the_learned_potentials": {"cell_angstrom": [10.5, 10.5, 30.0], "elements": "Si Si O O O Si O Si Si O O Si O O Si O O O O O O Si O O Si Si Si Si O O O Si O O O O Si O Si O O O O O Si O O O Si O O Si O Si O O Si O O O Si O Si O O O O O Si O Si O O O O Hf O Hf O Hf O O Hf O Hf Hf O O Hf O O O Hf O Hf O Hf O O O Hf O Hf O Hf Hf O Hf O O O O O O O O O O O O Hf O O O O Hf Hf O O Hf O O O Hf Hf Hf O Hf O O Hf O O O O O O O Po O Po O O O O Ra Ra Po Po O O Po O Po O O", "tags": "0110110001000111101101101011110110011101111111001001001110100000110001002121111122221222211212122111112211122121112121212212121212222122211122111111111111111111111111", "positions_angstrom": [[5.265, 9.789, 6.294], [7.568, 5.74, 9.312], [4.718, 10.252, 13.982], [4.364, 3.748, 6.699], [8.649, 5.309, 10.437], [1.031, 7.025, 12.054], [2.082, 4.79, 7.35], [4.171, 7.804, 8.308], [0.012, 1.104, 7.021], [4.742, 10.399, 11.312], [4.382, 6.175, 8.027], [0.307, 8.926, 6.03], [2.952, 1.602, 7.504], [1.037, 3.309, 13.891], [8.148, 9.14, 10.818], [7.464, 3.57, 13.782], [6.93, 5.721, 12.655], [5.263, 8.869, 7.672], [0.055, 3.916, 11.515], [8.849, 0.016, 11.29], [6.665, 4.502, 8.82], [5.219, 8.977, 10.796], [1.793, 2.928, 9.239], [0.81, 10.486, 6.133], [3.157, 0.087, 14.465], [8.231, 9.89, 6.267], [9.721, 1.371, 16.882], [6.768, 7.023, 11.78], [2.508, 4.602, 12.094], [2.527, 0.229, 12.799], [0.596, 0.721, 8.52], [6.527, 4.138, 12.625], [3.545, 3.868, 19.116], [3.448, 6.298, 5.659], [4.139, 8.991, 5.368], [6.682, 9.361, 10.179], [3.431, 0.75, 11.536], [6.608, 3.324, 11.157], [2.056, 1.378, 8.837], [0.592, 5.889, 13.165], [9.227, 8.41, 9.829], [7.375, 9.806, 18.96], [6.582, 6.68, 10.195], [4.412, 4.281, 10.291], [10.223, 5.008, 10.339], [2.145, 3.807, 16.895], [1.498, 8.148, 5.239], [10.365, 4.466, 8.826], [1.046, 4.388, 12.745], [6.758, 9.815, 5.608], [2.825, 8.132, 7.449], [5.751, 3.538, 9.73], [8.307, 6.558, 8.119], [2.994, 7.885, 5.842], [4.151, 8.232, 9.845], [2.593, 0.573, 10.132], [3.869, 3.862, 11.766], [8.932, 0.849, 6.658], [5.952, 10.484, 16.535], [9.318, 9.075, 5.341], [3.603, 5.219, 6.919], [0.397, 2.699, 6.911], [4.455, 2.186, 7.306], [5.073, 0.924, 6.469], [3.74, 2.273, 11.759], [0.633, 6.33, 10.606], [5.297, 2.321, 8.705], [10.45, 8.149, 7.448], [1.056, 3.74, 8.02], [5.432, 7.934, 12.062], [9.045, 8.014, 8.278], [8.076, 9.159, 7.7], [1.926, 5.512, 24.701], [7.426, 0.954, 14.094], [8.921, 5.511, 24.698], [8.839, 3.327, 19.336], [7.96, 8.073, 12.036], [1.756, 8.181, 19.344], [10.446, 7.127, 19.433], [6.973, 0.332, 20.583], [8.914, 2.702, 24.758], [1.92, 0.261, 24.708], [0.172, 1.553, 24.336], [0.176, 0.299, 22.752], [1.631, 2.39, 15.592], [8.928, 9.39, 23.238], [8.926, 0.262, 24.709], [0.172, 3.026, 22.949], [3.673, 6.801, 24.334], [10.332, 0.271, 13.54], [5.426, 9.549, 21.18], [5.423, 7.951, 24.761], [8.883, 8.513, 19.289], [5.419, 0.261, 24.694], [0.342, 5.62, 20.66], [7.181, 0.294, 22.751], [1.924, 4.139, 23.23], [9.868, 2.153, 15.399], [3.343, 9.399, 18.991], [1.191, 8.005, 17.126], [6.931, 5.611, 20.555], [10.238, 5.661, 16.286], [8.919, 4.136, 23.232], [7.159, 5.548, 22.752], [1.712, 3.042, 19.071], [3.736, 0.08, 20.54], [0.2, 9.644, 19.12], [5.416, 4.141, 23.234], [1.926, 2.703, 24.758], [8.122, 7.504, 17.648], [1.923, 7.953, 24.76], [0.706, 1.809, 17.44], [10.398, 2.199, 20.001], [2.814, 8.879, 14.735], [7.178, 8.272, 22.949], [8.976, 4.588, 21.038], [5.419, 5.509, 24.712], [8.968, 9.889, 21.059], [3.661, 0.292, 22.746], [1.826, 4.198, 21.013], [5.424, 9.383, 23.231], [5.416, 2.701, 24.758], [1.878, 9.51, 21.13], [3.674, 8.268, 22.941], [2.072, 6.784, 20.85], [3.668, 1.552, 24.328], [3.683, 5.386, 20.437], [3.67, 3.016, 22.933], [5.209, 1.12, 19.721], [7.173, 6.801, 24.336], [0.176, 8.272, 22.939], [0.178, 5.549, 22.747], [7.166, 3.021, 22.939], [0.344, 0.39, 20.649], [0.176, 6.805, 24.33], [1.925, 9.389, 23.232], [3.678, 5.545, 22.75], [1.613, 5.816, 17.013], [5.377, 4.352, 21.177], [2.706, 6.14, 15.413], [7.169, 1.555, 24.33], [8.928, 7.951, 24.761], [8.862, 7.924, 15.0], [7.359, 4.642, 18.82], [0.025, 8.283, 12.39], [8.54, 2.121, 17.646], [3.4, 1.697, 14.951], [2.514, 7.546, 12.189], [6.468, 9.652, 14.847], [1.703, 0.252, 15.45], [0.414, 9.026, 15.526], [2.234, 1.385, 20.116], [5.241, 6.549, 19.944], [2.766, 6.498, 18.488], [9.587, 10.274, 16.594], [5.377, 8.234, 18.021], [5.647, 2.512, 17.679], [8.935, 2.011, 13.523], [3.795, 7.196, 14.081], [0.288, 4.528, 18.867], [7.641, 2.149, 20.272], [8.375, 6.33, 16.052], [4.928, 4.23, 12.938], [0.395, 10.152, 11.748], [7.962, 7.294, 20.486], [5.422, 7.723, 15.346]]}, "structure_after_r2SCAN": {"cell_angstrom": [10.5, 10.5, 30.0], "elements": "Si Si O O O Si O Si Si O O Si O O Si O O O O O O Si O O Si Si Si Si O O O Si O O O O Si O Si O O O O O Si O O O Si O O Si O Si O O Si O O O Si O Si O O O O O Si O Si O O O O Hf O Hf O Hf O O Hf O Hf Hf O O Hf O O O Hf O Hf O Hf O O O Hf O Hf O Hf Hf O Hf O O O O O O O O O O O O Hf O O O O Hf Hf O O Hf O O O Hf Hf Hf O Hf O O Hf O O O O O O O Po O Po O O O O Ra Ra Po Po O O Po O Po O O", "tags": "0110110001000111101101101011110110011101111111001001001110100000110001002121111122221222211212122111112211122121112121212212121212222122211122111111111111111111111111", "positions_angstrom": [[5.265, 9.789, 6.294], [7.557, 5.74, 9.316], [4.49, 10.06, 14.325], [4.364, 3.748, 6.699], [8.617, 5.28, 10.428], [1.009, 6.852, 12.11], [2.082, 4.79, 7.35], [4.171, 7.804, 8.308], [0.012, 1.104, 7.021], [4.689, 10.242, 11.444], [4.382, 6.175, 8.027], [0.307, 8.926, 6.03], [2.952, 1.602, 7.504], [0.606, 3.096, 13.921], [8.14, 9.049, 10.891], [7.172, 3.276, 13.808], [6.96, 5.576, 12.699], [5.263, 8.869, 7.672], [-0.086, 3.78, 11.482], [8.822, -0.096, 11.413], [6.665, 4.502, 8.82], [5.213, 8.857, 10.889], [1.792, 2.925, 9.232], [0.81, 10.486, 6.133], [2.86, -0.124, 14.608], [8.231, 9.89, 6.267], [9.218, 1.107, 17.0], [6.772, 6.898, 11.844], [2.338, 4.248, 12.165], [2.42, 0.035, 12.738], [0.596, 0.721, 8.52], [6.42, 4.033, 12.644], [2.256, 3.073, 19.484], [3.448, 6.298, 5.659], [4.139, 8.991, 5.368], [6.665, 9.272, 10.264], [3.402, 0.638, 11.58], [6.543, 3.296, 11.142], [2.056, 1.378, 8.837], [0.517, 5.707, 13.191], [9.215, 8.397, 9.831], [6.194, 8.633, 19.407], [6.55, 6.611, 10.237], [4.305, 4.184, 10.29], [10.175, 4.925, 10.358], [1.876, 3.586, 16.591], [1.498, 8.148, 5.239], [10.365, 4.466, 8.826], [0.845, 4.153, 12.792], [6.758, 9.815, 5.608], [2.825, 8.132, 7.449], [5.71, 3.55, 9.732], [8.307, 6.558, 8.119], [2.994, 7.885, 5.842], [4.156, 8.195, 9.853], [2.611, 0.566, 10.123], [3.771, 3.727, 11.777], [8.932, 0.849, 6.658], [4.884, 10.099, 17.096], [9.318, 9.075, 5.341], [3.603, 5.219, 6.919], [0.397, 2.699, 6.911], [4.455, 2.186, 7.306], [5.073, 0.924, 6.469], [3.839, 2.131, 11.816], [0.58, 6.231, 10.647], [5.297, 2.321, 8.705], [10.45, 8.149, 7.448], [1.056, 3.74, 8.02], [5.428, 7.794, 12.127], [9.045, 8.014, 8.278], [8.076, 9.159, 7.7], [0.747, 4.47, 25.095], [7.252, 0.374, 14.16], [7.742, 4.47, 25.091], [7.733, 2.382, 19.64], [7.996, 7.916, 12.051], [0.696, 7.265, 19.683], [9.442, 6.174, 19.59], [5.796, -0.705, 20.954], [7.735, 1.66, 25.151], [0.741, -0.781, 25.101], [-1.007, 0.511, 24.729], [-1.003, -0.742, 23.145], [1.179, 2.079, 15.633], [7.749, 8.349, 23.631], [7.747, -0.779, 25.102], [-1.008, 1.984, 23.342], [2.494, 5.76, 24.727], [10.352, 0.216, 13.618], [4.252, 8.501, 21.567], [4.244, 6.909, 25.154], [7.851, 7.522, 19.704], [4.24, -0.781, 25.087], [-0.932, 4.737, 21.019], [6.002, -0.748, 23.144], [0.745, 3.097, 23.623], [9.429, 1.856, 15.494], [2.271, 8.492, 19.369], [0.539, 7.553, 17.183], [5.823, 4.634, 20.995], [9.728, 5.104, 16.5], [7.74, 3.095, 23.625], [5.98, 4.506, 23.145], [0.531, 2.124, 19.75], [2.612, -0.91, 20.976], [-0.903, 8.686, 19.456], [4.237, 3.099, 23.627], [0.747, 1.662, 25.152], [7.346, 6.847, 17.764], [0.744, 6.912, 25.153], [0.179, 1.549, 17.608], [9.224, 1.076, 20.219], [2.482, 8.679, 14.561], [5.999, 7.23, 23.342], [7.798, 3.46, 21.46], [4.24, 4.467, 25.105], [7.839, 8.852, 21.428], [2.482, -0.75, 23.14], [0.597, 3.275, 21.473], [4.245, 8.341, 23.624], [4.237, 1.66, 25.152], [0.717, 8.46, 21.493], [2.495, 7.226, 23.334], [0.934, 5.781, 21.108], [2.489, 0.51, 24.721], [2.58, 4.476, 20.912], [2.491, 1.974, 23.326], [4.048, 0.209, 20.286], [5.994, 5.759, 24.729], [-1.003, 7.23, 23.332], [-1.001, 4.507, 23.14], [5.987, 1.98, 23.332], [-0.806, -0.633, 21.056], [-1.003, 5.763, 24.723], [0.746, 8.348, 23.625], [2.498, 4.503, 23.143], [1.181, 5.449, 16.88], [4.223, 3.348, 21.542], [2.554, 6.143, 15.581], [5.99, 0.513, 24.723], [7.749, 6.91, 25.154], [8.638, 7.58, 15.246], [6.23, 3.709, 19.254], [0.11, 8.178, 12.456], [7.906, 1.654, 17.672], [2.925, 1.539, 14.779], [2.54, 7.205, 12.174], [5.983, 9.52, 15.62], [1.541, -0.072, 15.766], [-0.03, 8.765, 15.701], [1.066, 0.431, 20.719], [4.159, 5.612, 20.375], [1.823, 5.789, 18.659], [9.183, 9.99, 16.701], [4.266, 7.272, 18.252], [4.405, 1.94, 18.412], [8.57, 1.642, 13.62], [3.624, 7.077, 14.166], [-0.961, 3.518, 19.409], [6.522, 1.008, 20.302], [7.962, 5.937, 16.13], [4.823, 4.261, 12.883], [0.391, 10.071, 11.861], [7.229, 6.09, 20.923], [5.197, 7.507, 15.494]]}, "run_times": ["melt and quench of 2 cells with the learned potential PET-MAD, 64 runs (166 atoms): 2,063 to 6,003 s each on 4 vCPUs (AMD EPYC, Intel Xeon).", "r²SCAN relaxation, 128 runs (166 atoms): 557 to 3,109 s each on 16 vCPUs (AMD EPYC, Intel Xeon).", "HSE06 single point, 4 runs (166 atoms): 847 to 1,569 s each on 16 vCPUs (AMD EPYC, Intel Xeon)."]}